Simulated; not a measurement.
{"formula": "LuBiO3", "space_group": "R3c", "property": "electronic permittivity and Born charges", "method": {"name": "HSE06 perturbation theory, with the ions held, on the structure from r²SCAN", "program": "dft", "known_error": "In our tests of HSE06 on 19 crystals without moments, the electronic permittivity was typically 2% from the measured one, and at worst 35% too low."}, "notes": ["The indices and the reflectance, at normal incidence, hold well below the gap and above the vibrations, and the polarisability is by Clausius and Mossotti's relation. A single permittivity is a mean over directions, and the single index and the reflectance follow from the mean electronic permittivity. The principal indices are listed lowest first, and the birefringence is their spread.", "Tensors have x along a and y in the plane of a and b, and a Born tensor is that of the atom at its site's listed position, with a row for each direction of the field.", "The structure's stability wasn't tested in HSE06.", "The values leave out spin–orbit coupling.", "The remaining notes are on the crystal's structure and ground state.", "With spin–orbit coupling a gap in r²SCAN is usually too narrow, so it needn't be nearer the real one than the gap without."], "caution": "Some of these results are doubtful; see the notes after them.", "values": {"electronic_permittivity": 4.71, "refractive_index": 2.17, "principal_refractive_indices": [2.151, 2.18, 2.18], "birefringence": 0.029, "reflectance_below_the_gap": 0.136, "electronic_polarisability_Å3_per_formula_unit": 10.1, "electronic_permittivity_tensor": [[4.75, 0, 0], [0, 4.75, 0], [0, 0, 4.63]], "born_charges_e": [{"site": "Lu", "mean": 3.64, "tensor": [[3.77, -0.05, 0], [0.05, 3.77, 0], [0, 0, 3.39]]}, {"site": "Bi", "mean": 4.34, "tensor": [[4.38, 0.49, 0], [-0.49, 4.38, 0], [0, 0, 4.26]]}, {"site": "O", "mean": -2.66, "tensor": [[-2.63, -0.34, 0.31], [-0.62, -2.8, -0.77], [0.42, -0.69, -2.55]]}]}, "structure": {"cell": {"a": 5.955, "c": 14.895}, "sites": [["Lu", "6a", 0, 0, 0], ["Bi", "6a", 0, 0, 0.2121], ["O", "18b", 0.0369, 0.4258, 0.2755]], "relaxed_in": "r²SCAN", "starting_structure": "a calculated one from the Materials Project"}, "ground_state": {"method": "r²SCAN", "program": "dft", "energy_above_hull_meV_per_atom": 42, "magnetic_order": "none"}, "notes_on_the_results": {"notes": ["Those differ slightly, which adds to the error of any difference between the runs, and can by itself fail a check.", "The field's first k-mesh was too coarse, so HSE06's response is from a finer one.", "The remaining notes are on the crystal's structure and ground state.", "Another structure of this formula, one built by analogy in space group C2/c, lies 11 meV per atom below the crystal.", "Without spin–orbit coupling, a wide gap in r²SCAN of an oxide of Bi is typically within about 10% of the measured edge of absorption."]}, "run_times": {"this_property": ["HSE06 single point (10 atoms, 16 k-points): 9 s on 16 vCPUs (AMD EPYC).", "HSE06 DFPT permittivity and Born charges with their ground state (10 atoms, 16 k-points): 2.1 min on 16 vCPUs (AMD EPYC).", "HSE06 DFPT permittivity and Born charges with their ground state (10 atoms, 4×4×4 k-mesh, further k-points of its own for the field's response): 69 s on 16 vCPUs (AMD EPYC).", "Together these used 54 vCPU-minutes."]}}